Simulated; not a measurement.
{"formula": "YPd4Sn", "space_group": "Pbam", "property": "Bader charges", "method": {"name": "r²SCAN, with Bader's analysis of the density", "program": "our DFT code", "known_error": "In our tests on over 100 crystals, our DFT code's and VASP's mean charges of an element differed by 0.01 e in the median, and by about 0.3 e at most, in perchlorates, where our DFT code's match a calculation with all the electrons."}, "notes": ["A Bader charge is not an oxidation state: in a salt it's usually smaller, and in an alloy it also counts how the atoms share the space.", "Our own script averages the atoms' charges, and gives any maximum of the density on a bond between two like atoms of a non-metal or metalloid to those atoms.", "Electrons between the atoms, as in an electride, count as an atom's unless the density has a maximum there.", "The values leave out spin–orbit coupling."], "values": {"mean_charges_e": {"Y": 1.82, "Pd": -0.58, "Sn": 0.5}, "mean_basin_volumes_Å3": {"Y": 15.3, "Pd": 19.2, "Sn": 18.5}}, "structure": {"cell": {"a": 5.425, "b": 8.924, "c": 4.572}, "sites": [["Y", "2a", 0, 0, 0], ["Pd", "4g", 0.0376, 0.3344, 0], ["Pd", "4h", 0.1615, 0.7887, 0.5], ["Sn", "2d", 0, 0.5, 0.5]], "relaxed_in": "r²SCAN", "starting_structure": "a calculated one from the Alexandria database"}, "ground_state": {"method": "r²SCAN", "program": "our DFT code", "energy_above_hull_meV_per_atom": 50, "magnetic_order": "none"}, "run_times": {"this_property": ["Our DFT code, r²SCAN single point with Bader charges (12 atoms, 384 k-points): 57 s on 4 vCPUs (Intel Xeon)."]}}